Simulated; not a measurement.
{"formula": "LaGaO3", "space_group": "Pm-3m", "property": "band gap", "method": {"name": "HSE06, without phonons or spin–orbit coupling, but for the values that name the coupling", "program": "dft"}, "values": {"band_gap_eV": 4.73, "gap_type": "indirect", "valence_top_at": "R", "conduction_bottom_at": "Γ", "least_direct_gap_eV": 4.99, "least_direct_gap_at": "Γ", "band_gap_with_spin_orbit_eV": 4.72}, "measured": ["Measured on LaGaO3 (Pnma): band gap 4.4 eV.", "Measured on LaGaO3 (orthorhombic perovskite, Pnma): band gap 4.4 eV."], "structure": {"cell": {"a": 3.878}, "sites": [["La", "1a", 0, 0, 0], ["Ga", "1b", 0.5, 0.5, 0.5], ["O", "3c", 0, 0.5, 0.5]], "relaxed_in": "r²SCAN", "starting_structure": "a calculated one from the Materials Project"}, "ground_state": {"method": "r²SCAN", "program": "dft", "energy_above_hull_meV_per_atom": 40, "band_gap_eV": 3.89, "magnetic_order": "none"}, "notes_on_the_results": {"notes": ["The gap with spin–orbit coupling is HSE06's, less the 0.01 eV that the coupling takes from the gap in r²SCAN on this structure.", "The remaining notes are on the crystal's structure and ground state.", "The crystal lies 40 meV per atom above another structure of this formula, a measured one (COD 1526869) in space group Pnma."], "on_the_method": {"known_error": "In our tests on crystals other than halides to which it gave 4 to 6 eV, HSE06 missed 14 measured band gaps by 0.4 eV on average, nearly always too narrow, and 28 edges of absorption by as much, either way."}}, "run_times": {"this_property": ["HSE06 single point with band energies, 2 runs (5 atoms, 5×5×5 k-mesh, bands at 1 k-point): 8 to 10 s each on 16 vCPUs.", "r²SCAN+SOC single point with band energies (5 atoms, 256 k-points, with a search for the band edges): 11 s on 4 vCPUs (AMD EPYC).", "Together these used 5.5 vCPU-minutes.", "Of these, the runs added for a study of the band edges with spin–orbit coupling used 44 vCPU-seconds."]}}